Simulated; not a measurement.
{"formula": "K3ZnH5", "space_group": "I4/mcm", "property": "electric field gradients and quadrupole couplings", "method": {"name": "r²SCAN", "program": "dft", "known_error": "In our tests on 74 crystals, 83 quadrupole couplings of various elements lay typically 10% from the measured ones, and within 25% four times in five, though small ones can be far off."}, "notes": ["The gradients are for atoms at rest. Vzz is the tensor's principal value of largest size. A coupling is the size of eQVzz/h, for the isotope's tabulated quadrupole moment Q (Stone, IAEA, INDC(NDS)-0833, 2021). A site's number counts its element's sites in the structure's order.", "Our tests had no ²H.", "The remaining notes are on the crystal's structure and ground state.", "The gap in r²SCAN is typically 20 to 30% too narrow, by our tests."], "structure": {"cell": {"a": 7.462, "c": 11.124}, "sites": [["K", "4a", 0, 0, 0.25], ["K", "8h", 0.179, 0.679, 0], ["Zn", "4b", 0, 0.5, 0.25], ["H", "4c", 0, 0, 0], ["H", "16l", 0.125, 0.625, 0.3379]], "relaxed_in": "r²SCAN", "starting_structure": "a measured one, of the deuterated compound, from the Crystallography Open Database"}, "values": {"sites": {"K1": {"Vzz_1e21_V_per_m2": -1.62, "asymmetry": 0.0, "isotope": "39K", "quadrupole_coupling_size_MHz": 2.36, "highest_NQR_line_MHz": 1.18}, "K2": {"Vzz_1e21_V_per_m2": -1.5, "asymmetry": 0.18, "isotope": "39K", "quadrupole_coupling_size_MHz": 2.19, "highest_NQR_line_MHz": 1.1}, "Zn": {"Vzz_1e21_V_per_m2": -1.0, "asymmetry": 0.0, "Vzz_axis": "along c", "isotope": "67Zn", "quadrupole_coupling_size_MHz": 2.96, "highest_NQR_line_MHz": 0.889}, "H1": {"Vzz_1e21_V_per_m2": -0.008, "asymmetry": 0.0, "isotope": "2H", "quadrupole_coupling_size_MHz": 0.0005, "highest_NQR_line_MHz": 0.0004}, "H2": {"Vzz_1e21_V_per_m2": 0.75, "asymmetry": 0.01, "isotope": "2H", "quadrupole_coupling_size_MHz": 0.052, "highest_NQR_line_MHz": 0.039}}}, "ground_state": {"method": "r²SCAN", "program": "dft", "energy_above_hull_meV_per_atom": 0, "magnetic_order": "none"}, "run_times": {"this_property": ["r²SCAN single point with electric field gradients (18 atoms, 5×5×5 k-mesh): 9 s on 4 vCPUs (AMD EPYC)."]}}